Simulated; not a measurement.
{"formula": "SmNiGe3", "space_group": "Cmmm", "property": "electron–phonon coupling and superconductivity", "method": {"name": "Harmonic phonons and their coupling to the electrons by linear response in r²SCAN, without spin–orbit coupling, and then the isotropic Eliashberg equations, with an assumed μ* of 0.13, the conventional value (arXiv:cond-mat/9604124), which we take at the phonons' root mean square energy", "program": "our DFT code", "known_error": "In our tests on 39 superconductors it gave 0.3 to 5.5 times the measured transition temperature, and typically 1.3 times, on 20 its λ was typically 1.5 times the value inferred from experiment, and a few metals that hardly superconduct, or don't, got transitions of up to 12 K, but no crystal in those tests has 4f moments."}, "notes": ["The mesh of phonons stands for a supercell 12 Å wide. The electrons' smearing of 0.4 eV, with which the phonons were calculated, can hide a weak charge-density wave. For the sums over the Fermi surface, the phonons and their coupling were interpolated onto a much denser mesh.", "The 4f moments of Sm, which would break the pairs and could remove any transition, are left out.", "Our own script gets the gap at 0 K, which is Δ and not 2Δ, from the isotropic transition by Mitrović's fit, the coherence length from that gap, and the penetration depth from λ and the plasma energy, as means over directions for a crystal without defects.", "The remaining notes are on the crystal's structure and ground state.", "Sm is calculated as trivalent, with its 4f electrons held in the core, so their moment and levels are left out. Its PAW file is pslibrary's, regenerated with an added f projector that was set by agreement with VASP."], "caution": "Some of these results are doubtful; see the notes after them.", "structure": {"cell": {"a": 4.104, "b": 21.598, "c": 4.127}, "sites": [["Sm", "4i", 0, 0.1683, 0], ["Ni", "4j", 0, 0.3909, 0.5], ["Ge", "4i", 0, 0.4431, 0], ["Ge", "4j", 0, 0.057, 0.5], ["Ge", "4j", 0, 0.2839, 0.5]], "relaxed_in": "r²SCAN", "starting_structure": "a calculated one from the Materials Project"}, "values": {"electron_phonon_coupling_lambda": 0.43, "lambda_by_the_element_that_moves": {"Sm": 0.11, "Ni": 0.06, "Ge": 0.26}, "three_lowest_branches_share_of_lambda_percent": 17, "most_strongly_coupled_share_of_the_zone_that_gives_half_of_lambda_percent": 36, "superconducting_temperature_without_4f_moments_K": 0.39, "superconducting_temperature_at_other_mu_star_without_4f_moments_K": {"0.10": 0.82, "0.16": 0.15}, "superconducting_temperature_anisotropic_without_4f_moments_K": 0.65, "superconducting_temperature_by_mcmillans_formula_without_4f_moments_K": 0.44, "superconducting_temperature_by_allen_and_dynes_formula_without_4f_moments_K": 0.45, "superconducting_gap_without_4f_moments_meV": 0.059, "london_penetration_depth_without_4f_moments_nm": 58, "coherence_length_without_4f_moments_nm": 1700, "sommerfeld_coefficient_with_phonon_enhancement_mJ_per_K2_per_mol_of_formula_units": 4.1, "states_of_both_spins_at_fermi_level_per_eV_per_atom": 0.24, "plasma_energy_eV": 4.0, "root_mean_square_fermi_speed_1e6_m_per_s": 0.68, "coupling_weighted_logarithmic_mean_phonon_energy_meV": 13, "coupling_weighted_root_mean_square_phonon_energy_meV": 15, "lambda_times_mean_square_phonon_energy_meV2": 100, "phonon_energy_below_which_half_of_lambda_lies_meV": 12, "highest_phonon_energy_meV": 37}, "ground_state": {"method": "r²SCAN", "program": "our DFT code", "energy_above_hull_meV_per_atom": 0, "magnetic_order_without_4f_moments": "none"}, "notes_on_the_results": {"notes": ["The anisotropic transition temperature is from equations that let the gap vary over the Fermi surface, and follow the density of states away from the Fermi level. At a quarter of that temperature, the middle 90% of the states at the Fermi level have gaps of 0.029 to 0.127 meV, a spread of 120% of their mean. With a transition under 1 K, that spread is unsure, and isn't among the values.", "With an eighth of the points on the mesh for the Fermi surface, λ comes out 2% lower, and the transition within 0.1 K. The full mesh's density of states is within 3% of the converged one. The phonons' own mesh wasn't refined. The phonons were calculated directly at none of the wavevectors that would double the primitive cell, so an instability there could be missed.", "A run warned that the anisotropic equations gave gaps of both signs. An assumed μ* can then stand for too little repulsion, so their transition temperature may be too high."]}, "run_times": {"this_property": ["Our DFT code, r²SCAN single point, 2 runs (10 atoms): 6 s (60 k-points) and 15 s (480 k-points) on 4 vCPUs (AMD EPYC 9R45).", "Our DFT code, r²SCAN relaxation (10 atoms, 243 k-points, 3 steps): 27 s on 4 vCPUs (Intel Xeon).", "Our DFT code, r²SCAN DFPT electron–phonon coupling with its ground state, Boltzmann resistivity and Eliashberg equations (10 atoms, 243 k-points, 9-point q-mesh, 4,608-point fine k- and q-mesh): 37 min on 60 vCPUs (Intel Xeon).", "Together these used 37 vCPU-hours."]}}